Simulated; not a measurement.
{"formula": "KInBr3", "space_group": "P-3", "property": "electric field gradients and quadrupole couplings", "method": {"name": "r²SCAN+rVV10", "program": "dft", "known_error": "In our tests on 74 crystals, 83 quadrupole couplings of various elements lay typically 10% from the measured ones, and within 25% four times in five, though small ones can be far off."}, "notes": ["The gradients are for atoms at rest. Vzz is the tensor's principal value of largest size. A coupling is the size of eQVzz/h, for the isotope's tabulated quadrupole moment Q (Stone, IAEA, INDC(NDS)-0833, 2021). A site's number counts its element's sites in the structure's order.", "Spin–orbit coupling is left out, which can move the gradients at and beside In. In our tests it moved some heavy elements' by next to nothing, and Bi's in Bi₂Se₃ by over half.", "The remaining notes are on the crystal's structure and ground state.", "The gap of a halide in r²SCAN+rVV10 is typically 25 to 35% too narrow, by our tests."], "values": {"sites": {"K1": {"Vzz_1e21_V_per_m2": 1.45, "asymmetry": 0.0, "isotope": "39K", "quadrupole_coupling_size_MHz": 2.11, "highest_NQR_line_MHz": 1.06}, "K2": {"Vzz_1e21_V_per_m2": 0.069, "asymmetry": 0.0, "isotope": "39K", "quadrupole_coupling_size_MHz": 0.1, "highest_NQR_line_MHz": 0.05}, "In1": {"Vzz_1e21_V_per_m2": -16.0, "asymmetry": 0.0, "isotope": "115In", "quadrupole_coupling_size_MHz": 298, "highest_NQR_line_MHz": 49.7}, "In2": {"Vzz_1e21_V_per_m2": -17.3, "asymmetry": 0.0, "isotope": "115In", "quadrupole_coupling_size_MHz": 324, "highest_NQR_line_MHz": 53.9}, "Br1": {"Vzz_1e21_V_per_m2": 27.4, "asymmetry": 0.06, "Vzz_axis": "towards a neighbouring In", "isotope": "79Br", "quadrupole_coupling_size_MHz": 204, "highest_NQR_line_MHz": 102}, "Br2": {"Vzz_1e21_V_per_m2": 28.1, "asymmetry": 0.11, "Vzz_axis": "towards a neighbouring In", "isotope": "79Br", "quadrupole_coupling_size_MHz": 210, "highest_NQR_line_MHz": 105}}}, "structure": {"cell": {"a": 8.469, "c": 10.733}, "sites": [["K", "2c", 0, 0, 0.2379], ["K", "2d", "1/3", "2/3", 0.3714], ["In", "2d", "1/3", "2/3", 0.7428], ["In", "2d", "1/3", "2/3", 0.997], ["Br", "6g", 0.086, 0.3898, 0.1243], ["Br", "6g", 0.0956, 0.3811, 0.6193]], "relaxed_in": "r²SCAN+rVV10", "starting_structure": "a calculated one from the Materials Project"}, "ground_state": {"method": "r²SCAN+rVV10", "program": "dft", "energy_above_hull_meV_per_atom": 0, "magnetic_order": "none"}, "notes_on_the_results": {"notes": ["By Löwdin's projections, Br1's p orbital along the axis of Vzz holds 1.65 electrons, and the two across it 1.91 each on average; Br2's p orbital along the axis of Vzz holds 1.64 electrons, and the two across it 1.93 each on average. These counts move charge from anions to cations, so they compare only between sites with like neighbours, and to about 0.03 electron. In our tests such counts followed large changes of a gradient, but not always those of about 10%."]}, "run_times": {"this_property": ["r²SCAN+rVV10 single point with electric field gradients (20 atoms, 72 k-points): 11 s on 16 vCPUs (AMD EPYC).", "r²SCAN+rVV10 single point (20 atoms, 72 k-points): 15 s on 16 vCPUs (AMD EPYC).", "Together these used 6.9 vCPU-minutes."]}}